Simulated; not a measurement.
{"material": "amorphous Al₅₂Hf₄₈ oxide", "family": "amorphous high-κ oxides", "design": {"base": "Al", "second": "Hf", "second_percent": 48, "third": null, "third_percent": 0, "fourth": null, "fourth_percent": 0, "nitrogen": 0}, "nominal_atomic_percent": {"Al": 18.98, "Hf": 17.52, "O": 63.5}, "method": "The learned potential PET-MAD-S 1.6 cooled 6 melts of about 100 atoms (starting temperature 4000 to 4400 K) at 88 to 97 K/ps, with its pressure corrected to DFT's, to 45% of their starting temperature, and then to 300 K in a few ps. r²SCAN+rVV10 then relaxed each glass's atoms and volume at 0 K. Springs kept the hot anions from pairing. So fast a quench leaves more disorder than a real glass has, and the composition may really crystallise or unmix. VASP then calculated the cells in r²SCAN+rVV10 at one k-point, without spin. A cell counts as relaxed if no force is over 0.15 eV/Å. A learned potential proposes how the ions follow a strain or a field, and directions in which it slides are pinned. That can leave one cell's modulus a fifth too high. The moduli are Voigt's averages, an upper bound. Neighbours are counted within 1.32 times the cation's usual distance to its three nearest anions, and their means are over the cations. The mean bond length averages each kind of bond's median. The formation energy is from the elements' crystals and molecules, whose runs had their own cutoff and k-meshes, with no correction. The electrons' responses are plain r²SCAN's. The spectrum is of independent electrons on a finer mesh, with the empty bands raised by HSE06's shift. Tauc's line is fitted where α is 30,000 to 200,000 per cm, and no gap is given where it ends well below the cells' lowest transitions. The index is at 633 nm, from ε∞ in a finite field, with that spectrum's dispersion.", "check_against_measurements": {"summary": "Against measurements on dense films and bulk glasses of oxides and oxynitrides, this method's mean error, and its root-mean-square error in a change, were: density 1% low and 5% (45 cases); Young's modulus 18% low and 21% (29 cases); index 1% high and 3% (34 cases); dielectric constant κ 3% low and 37% (76 cases); Tauc gap 13% low and 23% (31 cases, and 1 with no value). Over amorphous materials of all sorts, they were 1% high and 2% for 50 bond lengths, and 1% high and 13% for 53 coordination numbers. No formation energy or thermal conductivity was compared.", "properties": {"density": {"bar": "met", "least_change_taken_as_resolved": "12%"}, "Young's modulus": {"bar": "missed, with an error in a change of 21% (23% among films), against a bar of 11% and 64% for predicting no change", "least_change_taken_as_resolved": "26%"}, "refractive index": {"bar": "missed, with an error in a change of 4.1% among films, against a bar of 3.5% and 19% for predicting no change", "least_change_taken_as_resolved": "7%"}, "dielectric constant κ": {"bar": "missed, with an error in a change of 37% (45% among films), against a bar of 15% and 90% for predicting no change", "least_change_taken_as_resolved": "57%"}, "Tauc gap": {"bar": "missed, with an error in a change of 23%, against a bar of 9% and 39% for predicting no change", "least_change_taken_as_resolved": "26%"}, "mean bond length": {"bar": "missed, with an error in a change of 2.7% among films, against a bar of 2% and 22% for predicting no change", "least_change_taken_as_resolved": "4%"}, "mean coordination number": {"bar": "missed, with an error in a change of 13% (15% among films), against a bar of 10% and 69% for predicting no change", "least_change_taken_as_resolved": "17%"}}}, "density_g_per_cm3": {"mean": 6.742, "standard_error": 0.096, "cells": 6}, "youngs_modulus_gpa": {"mean": 159.952, "standard_error": 7.177, "cells": 6}, "refractive_index": {"mean": 1.904, "standard_error": 0.015, "cells": 4}, "static_dielectric_constant": {"mean": 13.044, "standard_error": 0.659, "cells": 4}, "tauc_gap_ev": {"mean": 5.751, "standard_error": 0.097, "cells": 4}, "mean_coordination": {"mean": 5.511, "standard_error": 0.093, "cells": 6}, "mean_bond_length_angstrom": {"mean": 1.979, "standard_error": 0.006, "cells": 6}, "formation_energy_ev_per_atom": {"mean": -3.48, "standard_error": 0.004, "cells": 6}, "reuss_lower_bound_on_youngs_modulus_gpa": 145.164, "neighbours": {"Al": {"O": {"number": 4.667, "median_distance_angstrom": 1.812}}, "Hf": {"O": {"number": 6.429, "median_distance_angstrom": 2.111}}, "O": {"Al": {"number": 1.396, "median_distance_angstrom": 1.812}, "Hf": {"number": 1.772, "median_distance_angstrom": 2.111}}}, "spectrum": {"note": "Near and below the gap it includes the defect states that so fast a quench leaves.", "photon_energy_ev": [4.8, 5.3, 5.8, 6.3, 6.8, 7.3, 7.8, 8.3, 8.8], "epsilon_2": [0.001, 0.008, 0.053, 0.288, 0.926, 1.944, 2.993, 3.486, 3.733]}, "notes_on_the_results": {"remarks": ["HSE06's highest filled and lowest empty levels at Γ, which may be a defect's, lie 4.79, 5.43, 5.32, 5.62 eV apart in the cells. It puts the six levels on each side of the gap 1.14 eV further apart, on average, than r²SCAN does.", "Tauc's line is fitted to the cells' mean r²SCAN spectrum of independent electrons, raised by that much, where α is 30,000 to 200,000 cm⁻¹. α first reaches 10,000 cm⁻¹ at 5.90 eV and 100,000 cm⁻¹ at 6.65 eV.", "The cells' own indices are 1.945, 1.877, 1.905, 1.887, and those cells' mean density is 6.694 g/cm³."]}, "run_times": ["melt and quench on the learned potential PET-MAD-S 1.6, 6 runs (96 to 104 atoms): 3,528 to 4,464 s each on 4 vCPUs (Intel Xeon).", "r²SCAN+rVV10 relaxation in VASP, 6 runs (96 to 104 atoms): 186 to 567 s each on 16 vCPUs (AMD EPYC, Intel Xeon).", "r²SCAN response to a field in VASP, 4 runs (96 to 104 atoms): 713 to 1,488 s each on 16 vCPUs (AMD EPYC, Intel Xeon).", "r²SCAN+rVV10 force constants in VASP, 4 runs (96 to 104 atoms): 436 to 509 s each on 16 vCPUs (Intel Xeon).", "r²SCAN+rVV10 elastic constants in VASP, 6 runs (96 to 104 atoms): 634 to 1,159 s each on 16 vCPUs (AMD EPYC, Intel Xeon).", "HSE06 levels in VASP, 4 runs (96 to 104 atoms): 112 to 188 s each on 16 vCPUs (AMD EPYC, Intel Xeon).", "r²SCAN optical spectrum in VASP, 4 runs (96 to 104 atoms): 431 to 825 s each on 16 vCPUs (AMD EPYC, Intel Xeon)."]}